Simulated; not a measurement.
{"formula": "CsNaPuF6", "space_group": "P-31c", "property": "electric field gradients and quadrupole couplings", "method": {"name": "r²SCAN+U (U = 1 eV on Pu)", "program": "dft", "known_error": "In our tests on 74 crystals, none a known magnet or with a U, 83 quadrupole couplings lay typically 10% from the measured ones, but small ones can be far off, and in four salts with nearly degenerate d orbitals Fe's Mössbauer splittings were mostly 1.6 to 3 times too large."}, "notes": ["The gradients are for atoms at rest. Vzz is the tensor's principal value of largest size. A coupling is the size of eQVzz/h, for the isotope's tabulated quadrupole moment Q (Stone, IAEA, INDC(NDS)-0833, 2021).", "Spin–orbit coupling is left out, which can move the gradients at and beside Pu. In our tests it moved some heavy elements' by next to nothing, and Bi's in Bi₂Se₃ by over half.", "The remaining notes are on the crystal's structure and ground state.", "With spin–orbit coupling a gap in r²SCAN+U is usually too narrow, so it needn't be nearer the real one than the gap without.", "r²SCAN+U can choose the wrong magnetic order, or give one to a crystal that really has none."], "caution": "Some of these results are doubtful; see the notes after them.", "values": {"sites": {"Cs": {"Vzz_1e21_V_per_m2": -4.03, "asymmetry": 0.5, "isotope": "133Cs", "quadrupole_coupling_size_MHz": 0.334, "highest_NQR_line_MHz": 0.07}, "Na": {"Vzz_1e21_V_per_m2": -0.28, "asymmetry": 0.89, "Vzz_axis": "at 52° to its shortest bond (to F)", "isotope": "23Na", "quadrupole_coupling_size_MHz": 0.714, "highest_NQR_line_MHz": 0.401}, "Pu": {"Vzz_1e21_V_per_m2": null}, "F": {"Vzz_1e21_V_per_m2": 3.43, "asymmetry": 0.07}}}, "structure": {"cell": {"a": 6.068, "c": 12.557}, "sites": [["Cs", "2b", 0, 0, 0], ["Na", "2c", "1/3", "2/3", 0.25], ["Pu", "2d", "2/3", "1/3", 0.25], ["F", "12i", 0.0174, 0.3879, 0.6562]], "relaxed_in": "r²SCAN+U (U = 1 eV on Pu)", "starting_structure": "a calculated one from the Alexandria database"}, "ground_state": {"method": "r²SCAN+U", "program": "dft", "energy_above_hull_meV_per_atom": 59, "magnetic_order": "ferromagnetic", "kind_of_order_is_decided_in_this_method": false}, "notes_on_the_results": {"notes": ["In 10²¹ V/m², Vzz comes out as −41.8 (asymmetry 0.45) at Pu. That isn't given as a value, since the f shell may be partly filled, and this calculation can't be relied on for which of its orbitals are filled.", "The gradients are those of the magnetic state, whose order, uneven filling of the orbitals or slight distortion can give a site a gradient or an asymmetry that the structure's symmetry forbids. Where it makes a site's atoms differ, the largest is given. Vzz runs from +2.82 to +3.43 at F. An NQR line leaves out the hyperfine field of that order, which would split it.", "Where the asymmetry is near 1, Vzz's sign and axis say little.", "The remaining notes are on the crystal's structure and ground state.", "The ground state's moments on plutonium are the spins alone, without the orbital moments that spin–orbit coupling brings. The real moments on plutonium, and their order, may be quite different, or they may vanish.", "The magnetic order is undecided, since the lowest states are too close to rank with confidence.", "An order of the f orbitals strains the crystal by up to 2.2% and shifts atoms by up to 0.08 Å, which is averaged out in the structure that is given.", "The electrons with a U may settle in several states, and this is the lowest that a search found in this cell. An order of f orbitals can distort a crystal far more here than it really does."]}, "run_times": {"this_property": ["r²SCAN+U single point with electric field gradients (18 atoms, 108 k-points, spin-polarised): 70 s on 16 vCPUs (AMD EPYC)."]}}